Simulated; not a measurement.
{"formula": "La6SnSb", "space_group": "P4/mmm", "property": "electric field gradients and quadrupole couplings", "method": {"name": "r²SCAN", "program": "dft", "known_error": "In our tests on 74 crystals, 83 quadrupole couplings of various elements lay typically 10% from the measured ones, and within 25% four times in five, though small ones can be far off."}, "notes": ["The gradients are for atoms at rest. Vzz is the tensor's principal value of largest size. A coupling is the size of eQVzz/h, for the isotope's tabulated quadrupole moment Q (Stone, IAEA, INDC(NDS)-0833, 2021). A site's number counts its element's sites in the structure's order.", "Spin–orbit coupling is left out, which can move the gradients at and beside Sn and Sb. In our tests it moved some heavy elements' by next to nothing, and Bi's in Bi₂Se₃ by over half.", "At La1, La2, La3 and Sn, a coarser mesh of k-points may change the gradient by up to a quarter, or by 0.04 × 10²¹ V/m² where it is small."], "structure": {"cell": {"a": 5.028, "c": 10.068}, "sites": [["La", "1a", 0, 0, 0], ["La", "1b", 0, 0, 0.5], ["La", "4i", 0, 0.5, 0.2507], ["Sn", "1c", 0.5, 0.5, 0], ["Sb", "1d", 0.5, 0.5, 0.5]], "relaxed_in": "r²SCAN", "starting_structure": "a calculated one from the Alexandria database"}, "values": {"sites": {"La1": {"Vzz_1e21_V_per_m2": 14.1, "asymmetry": 0.0, "isotope": "139La", "quadrupole_coupling_size_MHz": 70.1, "highest_NQR_line_MHz": 15.0}, "La2": {"Vzz_1e21_V_per_m2": 9.27, "asymmetry": 0.0, "isotope": "139La", "quadrupole_coupling_size_MHz": 46.2, "highest_NQR_line_MHz": 9.9}, "La3": {"Vzz_1e21_V_per_m2": 11.5, "asymmetry": 0.01, "isotope": "139La", "quadrupole_coupling_size_MHz": 57.5, "highest_NQR_line_MHz": 12.3}, "Sn": {"Vzz_1e21_V_per_m2": 0.32, "asymmetry": 0.0}, "Sb": {"Vzz_1e21_V_per_m2": -0.74, "asymmetry": 0.0, "Vzz_axis": "along c", "isotope": "121Sb", "quadrupole_coupling_size_MHz": 9.73, "highest_NQR_line_MHz": 2.92}}}, "ground_state": {"method": "r²SCAN", "program": "dft", "energy_above_hull_meV_per_atom": 45, "magnetic_order": "none"}, "notes_on_the_results": {"notes": ["By Löwdin's projections, Sb's p orbital along the axis of Vzz holds 1.23 electrons, and the two across it 1.23 each on average. These counts move charge from anions to cations, so they compare only between sites with like neighbours, and to about 0.03 electron. In our tests an imbalance of under 0.2 electron followed the gradient poorly."]}, "run_times": {"this_property": ["r²SCAN single point with electric field gradients (8 atoms, 1,536 k-points): 17 s on 16 vCPUs (AMD EPYC).", "r²SCAN single point with electric field gradients (8 atoms, 810 k-points): 25 s on 4 vCPUs (AMD EPYC).", "r²SCAN single point (8 atoms, 384 k-points): 26 s on 4 vCPUs (AMD EPYC).", "Together these used 7.9 vCPU-minutes."]}}